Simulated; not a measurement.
{"material": "amorphous SiO₂", "defect": "interstitial C", "method": "These results are calculated by density functional theory, in the hybrid HSE06 unless a key names another functional. The film is modelled by 6 periodic cells, with no surface, which were chosen from 12 for a low energy, a wide gap and few dangling bonds. First the learned potential PET-MAD-S 1.6 quenched them from the melt at about 80 K/ps, with springs to keep hot anions from pairing. r²SCAN then aged each by keeping whichever of over 100 local disturbances lowered it, and r²SCAN+rVV10 relaxed it to zero stress. Plain r²SCAN then relaxed its atoms once more. Each site is a random hollow of a cell. The film only relaxes about the defect, and isn't melted or annealed with it, so an impurity that was there during growth may be bonded otherwise. The search can move the defect by a bond or more, and to another place at each charge. Our plane-wave PAW DFT code relaxed each charge at fixed volume and spin, first in r²SCAN (500 eV) from distorted starts and from the neighbouring charges' structures, and then in HSE06 (450 eV) from the best of those, at the k-point (¼, ¼, ¼), with Γ too for the band edges. Spin–orbit coupling and zero-point motion are left out. Charged cells have Kumagai and Oba's correction, and vertical levels that of Gake et al., both in our own code, with the film's dielectric constants from perturbation theory in r²SCAN, at Γ in one to three of its cells.", "known_error": "In our tests, mostly on vacancies, H and main-group guests in oxides and nitrides, a site's thermodynamic level in HSE06 moved by 0.05 eV in VASP at the same structures (root mean square), by 0.2 in a cell four times as large, and by 0.2 with 60% more starts, which moved a mean of six sites by 0.1. Most hardly moved, and a few by 1 eV or more. Those starts moved HSE06's vertical levels by 0.4 eV, and formation energies in both HSE06 and r²SCAN by 0.2, apart from two sites in Si₃N₄. Where we compared them, HSE06's gaps of such cells lay from about 1.5 eV under measured ones (SiO₂ and AlN) to about 1 over (Nb₂O₅), so whether a level near an edge is in a real film's gap isn't settled.", "check_against_measurements": "In HSE06, eleven vertical levels in amorphous oxides were 0.9 eV from measured absorption, photoemission and detrapping energies (root mean square), which misses our bar of 0.6, though an absorption also has the attraction that these leave out. The error in a change was 1.2 eV, against 2.1 for predicting none. HSE06's thermodynamic levels in two silicate glasses failed against redox potentials in melts: under 80% of pairs were in order, and changes were worse than predicting none. A melt compensates each charge and these cells don't, and the errors follow the defect's charge, by about 1 eV for each unit.", "warnings": ["Some of these results are doubtful; see the notes after them."], "definitions": "A level is the Fermi level at which two relaxed charges are equal in energy, whatever barrier lies between them. A vertical level keeps the atoms of its first charge, and has no attraction between electron and hole. Each method's edges are its own highest filled and lowest empty levels of the same cell with nothing added. They can be tail states, and they and the film's own traps can lie on the miscoordinated atoms that a fast quench leaves. U is the level at which a charge gains an electron less that at which it loses one. It is given only at sites where every carrier is on or beside the defect, and the spin on the C changes in both steps with no bond between anions made or broken, so its mean needn't be the difference of the mean levels. A carrier counts as spread if under about half of it lies in a sphere of 15 atoms' volume. So small a cell can't hold a shallow, hydrogen-like state. A state with no unpaired electron is spin-restricted. Each method has its own state of each charge, which is the lowest that it found, except that one with a spread carrier has to be 0.7 eV lower to count, and one with a carrier trapped elsewhere 0.5 eV. Charges that weren't tried can be lower, as the film itself can trap further carriers. A bond is any contact within 0.45 Å of the covalent radii's sum that no third atom bridges at over 80°. Formation energies have the Fermi level at the method's own valence edge, and exchange atoms with graphite. They leave out what the glass itself gained, where undoing the defect shows a gain. If the C held all the change, its formal valence would be the charge. An atom's spin or share is that in its Voronoi cell.", "charges_tried": ["+2", "+1", "0", "−1", "−2"], "charges_left_out_as_too_large_for_the_cell": ["+4", "+3", "−3", "−4"], "site": "3 of 6", "place_angstrom": [2.15, 10.77, 3.24], "the_host_cells_atoms_by_number_of_bonds_in_r2scan": {"O": {"2": 72}, "Si": {"4": 36}}, "structure_before_relaxing_made_from_the_r2scan_host": {"lattice_angstrom": [[11.573, 0.278, -0.173], [0.278, 11.647, -0.398], [-0.173, -0.398, 12.012]], "positions_angstrom": {"O1": [11.55, 1.8, 0.83], "O2": [6.22, 11.76, 7.34], "O3": [9.06, 4.94, 7.55], "O4": [9.46, 1.67, 4.5], "O5": [2.82, 9.29, 10.07], "O6": [7.83, 0.16, 9.58], "O7": [5.97, 9.45, 3.18], "O8": [5.04, 8.09, 9.3], "O9": [9.36, 8.62, 0.98], "O10": [10.92, 0.62, 6.37], "O11": [7.13, 5.08, 9.16], "O12": [0.29, 8.32, 0.13], "O13": [6.18, 2.17, 6.28], "O14": [11.46, 4.52, 8.47], "O15": [6.84, 6.25, 6.73], "O16": [9.42, 6.23, 2.07], "O17": [9.95, 2.42, 8.13], "O18": [7.97, 3.73, 5.26], "O19": [4.25, 6.67, 6.3], "O20": [4.4, 7.66, 2.12], "O21": [3.64, 11.32, 11.55], "O22": [7.16, 9.54, 8.37], "O23": [1.06, 10.72, 11.32], "O24": [9.03, 8.34, 3.58], "O25": [0.81, 1.28, 8.5], "O26": [10.84, 4.31, 1.14], "O27": [2.21, 3.88, 9.85], "O28": [11.27, 8.5, 5.04], "O29": [9.69, 3.98, 3.41], "O30": [7.28, 8.12, 10.61], "O31": [9.84, 0.25, 11.17], "O32": [7.1, 7.46, 2.0], "O33": [9.38, 9.54, 9.69], "O34": [6.67, 11.41, 4.75], "O35": [1.03, 6.26, 1.43], "O36": [5.77, 2.05, 1.22], "O37": [2.91, 9.65, 0.79], "O38": [0.55, 5.64, 10.83], "O39": [10.62, 11.47, 8.32], "O40": [3.7, 2.53, 2.79], "O41": [3.81, 9.52, 7.5], "O42": [4.88, 0.26, 3.14], "O43": [10.87, 10.9, 0.81], "O44": [11.3, 9.16, 2.58], "O45": [2.97, 0.24, 9.46], "O46": [2.83, 4.79, 7.46], "O47": [3.2, 2.32, 7.94], "O48": [2.83, 7.27, -0.07], "O49": [8.33, 0.5, 6.56], "O50": [5.54, 6.06, 10.92], "O51": [5.14, 8.74, -0.09], "O52": [2.07, 9.24, 5.57], "O53": [10.55, 3.68, 5.95], "O54": [6.18, 2.53, 3.71], "O55": [4.28, 10.4, 4.9], "O56": [2.76, 7.27, 8.41], "O57": [4.34, 1.89, 10.96], "O58": [8.51, 7.28, 8.47], "O59": [1.81, 7.33, 3.75], "O60": [1.57, 6.69, 6.22], "O61": [5.64, 11.17, 9.85], "O62": [9.91, 10.68, 4.3], "O63": [0.06, 3.0, 11.02], "O64": [4.72, 4.18, 9.17], "O65": [2.75, 4.99, 2.92], "O66": [5.87, 7.0, 4.3], "O67": [11.7, 5.56, 3.37], "O68": [1.82, 3.33, 1.11], "O69": [5.49, 4.56, 5.28], "O70": [2.43, 0.01, 6.89], "O71": [6.23, 3.59, 11.29], "O72": [4.28, 4.17, 0.85], "Si73": [10.28, 3.91, 7.55], "Si74": [9.55, 11.15, 9.48], "Si75": [2.54, 10.13, 11.44], "Si76": [1.23, 6.99, 0.02], "Si77": [10.85, 9.31, 1.02], "Si78": [2.36, 0.97, 8.18], "Si79": [3.82, 8.29, 0.74], "Si80": [5.73, 7.65, 10.69], "Si81": [1.28, 7.89, 5.18], "Si82": [9.57, 0.42, 5.51], "Si83": [10.37, 9.19, 3.91], "Si84": [8.11, 8.6, 9.3], "Si85": [7.85, 5.89, 7.96], "Si86": [3.59, 8.6, 8.82], "Si87": [5.63, 6.13, 5.65], "Si88": [6.75, 11.07, 8.69], "Si89": [8.7, 7.67, 2.13], "Si90": [5.91, 4.7, 10.13], "Si91": [0.65, 4.19, 10.08], "Si92": [2.87, 6.34, 7.09], "Si93": [5.47, 10.8, 3.89], "Si94": [10.89, 1.11, 7.92], "Si95": [5.82, 7.87, 2.92], "Si96": [3.24, 10.19, 6.12], "Si97": [6.72, 0.65, 6.44], "Si98": [4.03, 0.35, 10.66], "Si99": [0.32, 3.05, 0.6], "Si100": [9.45, 3.27, 4.8], "Si101": [10.43, 5.05, 2.49], "Si102": [5.29, 3.13, 0.09], "Si103": [1.47, 5.98, 2.95], "Si104": [3.26, 3.78, 8.63], "Si105": [3.12, 3.77, 1.92], "Si106": [5.14, 1.8, 2.71], "Si107": [6.44, 3.27, 5.12], "Si108": [11.2, 0.36, 0.21], "C109": [2.15, 10.77, 3.24]}}, "gap_in_hse06_ev": 7.48, "gap_in_r2scan_ev": 6.37, "levels": [{"charges": "+2/+1", "above_valence_edge_in_hse06_ev": 3.12, "below_conduction_edge_in_hse06_ev": 4.36, "above_valence_edge_in_r2scan_ev": 2.12}, {"charges": "+1/0", "above_valence_edge_in_hse06_ev": 2.54, "below_conduction_edge_in_hse06_ev": 4.94, "above_valence_edge_in_r2scan_ev": 1.77}, {"charges": "0/−1", "above_valence_edge_in_hse06_ev": 5.91, "below_conduction_edge_in_hse06_ev": 1.57, "above_valence_edge_in_r2scan_ev": 4.95}, {"charges": "−1/−2", "above_valence_edge_in_hse06_ev": 6.87, "below_conduction_edge_in_hse06_ev": 0.61, "above_valence_edge_in_r2scan_ev": 6.01}, {"charges": "+2/0", "above_valence_edge_in_hse06_ev": 2.83, "below_conduction_edge_in_hse06_ev": 4.65, "above_valence_edge_in_r2scan_ev": 1.95}], "vertical_levels": [{"from_charge": "+2", "to_charge": "+1", "above_valence_edge_in_hse06_ev": 5.17, "below_conduction_edge_in_hse06_ev": 2.31}, {"from_charge": "+1", "to_charge": "+2", "above_valence_edge_in_hse06_ev": -1.04, "below_conduction_edge_in_hse06_ev": 8.52, "notes_on_hse06": ["Here it lies within the valence band."]}, {"from_charge": "+1", "to_charge": "0", "above_valence_edge_in_hse06_ev": 3.84, "below_conduction_edge_in_hse06_ev": 3.64}, {"from_charge": "0", "to_charge": "+1", "above_valence_edge_in_hse06_ev": 1.37, "below_conduction_edge_in_hse06_ev": 6.1}, {"from_charge": "0", "to_charge": "−1", "above_valence_edge_in_hse06_ev": 7.73, "below_conduction_edge_in_hse06_ev": -0.26, "notes_on_hse06": ["Here it lies within the conduction band."]}, {"from_charge": "−1", "to_charge": "0", "above_valence_edge_in_hse06_ev": 3.61, "below_conduction_edge_in_hse06_ev": 3.87}, {"from_charge": "−1", "to_charge": "−2", "above_valence_edge_in_hse06_ev": 8.71, "below_conduction_edge_in_hse06_ev": -1.23, "notes_on_hse06": ["Here it lies within the conduction band."]}, {"from_charge": "−2", "to_charge": "−1", "above_valence_edge_in_hse06_ev": 4.95, "below_conduction_edge_in_hse06_ev": 2.53}], "u_by_charge_in_hse06_ev": {"+1": -0.57, "0": 3.36, "−1": 0.96}, "states_in_hse06": [{"charge": "+2", "unpaired_electrons": 0, "carriers": "on or beside the defect", "lowest_of_the_charges_tried_at_fermi_levels": "below 2.83 eV", "formation_energy_in_r2scan_ev": 0.08, "correction_included_in_hse06_ev": 1.62, "bonds_of_the_added_C": "O at 1.11, Si at 2.02 Å", "unpaired_electrons_tried_in_either_method": [0, 2], "starts": {"HSE06": 1, "r²SCAN": 23}, "largest_force_ev_per_angstrom": 0.024, "relaxed_positions_of_atoms_that_moved_over_0.15_angstrom": {"O1": [11.61, 1.79, 0.69], "O2": [6.18, 11.65, 7.21], "O4": [9.63, 1.72, 4.46], "O5": [2.39, 9.23, 9.5], "O6": [7.7, 0.19, 9.51], "O7": [5.7, 9.31, 3.13], "O8": [4.86, 8.31, 9.48], "O13": [6.04, 2.0, 6.1], "O16": [9.52, 6.29, 1.96], "O18": [8.01, 3.54, 5.41], "O19": [4.25, 6.51, 6.09], "O20": [4.57, 7.24, 2.14], "O21": [3.45, 10.94, 11.36], "O23": [0.79, 10.83, 10.86], "O29": [9.57, 4.16, 3.51], "O31": [9.57, 0.3, 11.25], "O34": [6.76, 11.18, 4.69], "O35": [1.19, 6.14, 1.38], "O37": [2.55, 10.44, 2.2], "O38": [0.64, 5.75, 10.78], "O41": [3.91, 9.36, 7.3], "O42": [5.0, 0.2, 3.06], "O43": [11.02, 10.94, 0.74], "O45": [2.66, 0.15, 9.67], "O46": [2.85, 4.59, 7.28], "O47": [3.23, 2.17, 8.14], "O48": [2.8, 7.55, 0.0], "O50": [5.37, 6.11, 10.86], "O54": [6.35, 2.49, 3.6], "O55": [4.23, 10.58, 4.84], "O56": [2.96, 7.02, 8.29], "O57": [4.13, 1.83, 11.11], "O61": [5.52, 11.25, 9.72], "O63": [0.15, 3.13, 11.1], "O65": [2.75, 4.91, 3.06], "O66": [6.1, 6.94, 4.35], "O68": [1.83, 3.25, 1.26], "O69": [5.59, 4.47, 5.19], "O70": [2.38, -0.11, 7.04], "O71": [6.07, 3.6, 11.26], "Si74": [9.4, 11.21, 9.5], "Si75": [2.24, 10.58, 10.31], "Si79": [4.02, 8.02, 0.88], "Si86": [3.54, 8.47, 8.6], "Si92": [2.92, 6.16, 6.92], "Si95": [5.94, 7.72, 2.97], "Si97": [6.7, 0.55, 6.32], "Si108": [11.08, 0.43, 0.07], "C109": [3.12, 9.61, 1.76]}}, {"charge": "+1", "unpaired_electrons": 1, "carriers": "on or beside the defect", "formation_energy_in_r2scan_ev": 2.2, "correction_included_in_hse06_ev": 0.47, "bonds_of_the_added_C": "O at 1.16, Si at 2.00, Si at 2.07 Å", "atoms_with_most_spin": [{"atom": "O37", "spin": 0.4, "from_the_added_atom_angstrom": 1.2, "bonds": "C at 1.16 Å"}, {"atom": "C109", "spin": 0.23}, {"atom": "Si75", "spin": 0.12, "from_the_added_atom_angstrom": 2.1, "bonds": "O at 1.58, O at 1.59, O at 1.60, C at 2.07 Å"}, {"atom": "Si79", "spin": 0.11, "from_the_added_atom_angstrom": 2.0, "bonds": "O at 1.60, O at 1.60, O at 1.60, C at 2.00 Å"}], "unpaired_electrons_tried_in_either_method": [1], "starts": {"HSE06": 1, "r²SCAN": 22}, "largest_force_ev_per_angstrom": 0.028, "relaxed_positions_of_atoms_that_moved_over_0.15_angstrom": {"O5": [2.67, 9.22, 9.94], "O20": [4.51, 7.45, 2.12], "O23": [0.92, 10.77, 11.15], "O31": [9.69, 0.27, 11.24], "O37": [2.44, 10.3, 1.96], "Si75": [2.4, 10.21, 11.15], "Si79": [3.94, 8.11, 0.78], "C109": [2.84, 9.77, 1.01]}}, {"charge": "0", "unpaired_electrons": 0, "carriers": "on or beside the defect", "lowest_of_the_charges_tried_at_fermi_levels": "above 2.83 eV and below 5.91 eV", "formation_energy_in_r2scan_ev": 3.97, "bonds_of_the_added_C": "O at 1.21, Si at 1.89, Si at 1.94 Å", "unpaired_electrons_tried_in_either_method": [0, 2], "starts": {"HSE06": 1, "r²SCAN": 28}, "largest_force_ev_per_angstrom": 0.013, "relaxed_positions_of_atoms_that_moved_over_0.15_angstrom": {"O5": [2.65, 9.31, 9.93], "O8": [4.97, 8.23, 9.34], "O20": [4.51, 7.42, 2.13], "O23": [0.92, 10.83, 11.14], "O31": [9.69, 0.28, 11.22], "O37": [2.35, 10.37, 1.96], "Si75": [2.39, 10.18, 11.28], "Si79": [3.86, 8.2, 0.87], "C109": [2.81, 9.77, 1.01]}}, {"charge": "−1", "unpaired_electrons": 1, "carriers": "on or beside the defect", "lowest_of_the_charges_tried_at_fermi_levels": "above 5.91 eV and below 6.87 eV", "formation_energy_in_r2scan_ev": 8.92, "correction_included_in_hse06_ev": 0.34, "bonds_of_the_added_C": "O at 1.34, Si at 1.82, Si at 1.83 Å", "atoms_with_most_spin": [{"atom": "C109", "spin": 0.58}, {"atom": "O55", "spin": 0.26, "from_the_added_atom_angstrom": 1.3, "bonds": "C at 1.34, Si at 1.83 Å"}], "unpaired_electrons_tried_in_either_method": [1, 3], "starts": {"HSE06": 1, "r²SCAN": 23}, "largest_force_ev_per_angstrom": 0.02, "relaxed_positions_of_atoms_that_moved_over_0.15_angstrom": {"O1": [11.35, 1.82, 0.89], "O5": [2.62, 9.31, 10.06], "O7": [6.24, 9.57, 2.93], "O8": [4.96, 8.35, 9.28], "O16": [9.27, 6.2, 2.12], "O32": [6.93, 7.43, 2.1], "O34": [6.69, 11.55, 4.64], "O36": [5.8, 2.26, 1.21], "O41": [3.49, 9.49, 7.47], "O42": [5.01, 0.36, 2.97], "O45": [3.1, 0.25, 9.34], "O50": [5.38, 6.19, 10.73], "O52": [1.8, 9.39, 5.52], "O55": [4.4, 8.66, 4.31], "O66": [6.02, 6.9, 4.32], "O68": [1.69, 3.23, 1.3], "O70": [2.58, 0.08, 6.73], "O71": [6.08, 3.75, 11.29], "O72": [4.07, 4.17, 0.79], "Si80": [5.64, 7.77, 10.63], "Si86": [3.44, 8.63, 8.83], "Si89": [8.5, 7.64, 2.19], "Si93": [5.6, 10.85, 3.68], "Si95": [5.64, 8.02, 3.12], "C109": [4.34, 9.95, 4.66]}}, {"charge": "−2", "unpaired_electrons": 0, "carriers": "on or beside the defect", "lowest_of_the_charges_tried_at_fermi_levels": "above 6.87 eV", "formation_energy_in_r2scan_ev": 14.93, "correction_included_in_hse06_ev": 1.33, "bonds_of_the_added_C": "O at 1.50, Si at 1.76, Si at 1.78 Å", "unpaired_electrons_tried_in_either_method": [0, 2], "starts": {"HSE06": 1, "r²SCAN": 22}, "largest_force_ev_per_angstrom": 0.013, "relaxed_positions_of_atoms_that_moved_over_0.15_angstrom": {"O1": [13.09, 0.91, 1.79], "O4": [9.36, 1.64, 4.64], "O5": [3.36, 10.03, 9.69], "O8": [5.06, 8.09, 9.12], "O9": [9.19, 8.29, 1.02], "O12": [0.02, 8.1, 0.07], "O13": [6.39, 2.21, 6.3], "O14": [11.41, 4.42, 8.64], "O16": [9.38, 6.03, 2.36], "O18": [8.07, 3.86, 5.2], "O19": [4.27, 6.56, 6.5], "O21": [3.38, 11.54, 11.62], "O23": [0.94, 10.27, 11.68], "O27": [2.2, 3.63, 9.92], "O29": [10.03, 3.81, 3.52], "O32": [7.04, 7.26, 2.19], "O35": [1.24, 6.28, 1.4], "O36": [5.97, 2.15, 1.2], "O37": [3.14, 9.94, 1.24], "O38": [0.74, 5.57, 10.83], "O40": [3.88, 2.59, 2.8], "O41": [4.11, 9.65, 7.12], "O42": [5.12, 0.29, 2.98], "O43": [10.37, 10.65, 0.62], "O44": [11.19, 9.08, 2.46], "O45": [3.16, 0.63, 9.22], "O46": [2.56, 5.16, 7.89], "O47": [2.92, 2.61, 7.6], "O48": [2.71, 7.71, -0.1], "O49": [8.31, 0.3, 6.59], "O50": [5.38, 6.09, 10.8], "O51": [5.08, 8.83, -0.21], "O53": [10.58, 3.62, 6.09], "O55": [4.13, 10.54, 4.55], "O56": [2.7, 7.8, 8.29], "O57": [4.49, 1.56, 10.96], "O61": [5.63, 11.0, 9.87], "O63": [0.06, 2.93, 11.18], "O65": [2.95, 5.04, 2.91], "O66": [5.66, 7.06, 4.39], "O67": [11.86, 5.57, 3.32], "O68": [1.84, 3.44, 1.24], "O70": [2.46, 0.14, 6.73], "O71": [6.14, 3.58, 11.16], "O72": [4.28, 4.05, 0.71], "Si73": [10.26, 3.83, 7.68], "Si75": [2.24, 10.83, 12.5], "Si77": [10.6, 9.11, 0.94], "Si78": [2.34, 1.13, 7.99], "Si79": [3.81, 8.56, 0.75], "Si80": [5.63, 7.69, 10.57], "Si86": [3.79, 8.98, 8.6], "Si89": [8.64, 7.45, 2.29], "Si91": [0.67, 4.06, 10.22], "Si92": [2.82, 6.59, 7.23], "Si96": [3.28, 10.33, 5.9], "Si98": [3.83, -0.02, 10.55], "Si99": [0.38, 2.89, 0.77], "Si101": [10.56, 4.95, 2.56], "Si102": [5.29, 2.98, -0.04], "Si103": [1.63, 5.98, 2.91], "Si104": [3.12, 3.85, 8.62], "Si106": [5.32, 1.87, 2.66], "Si108": [11.07, 0.17, 0.37], "C109": [0.53, 12.88, 1.0]}}], "notes_on_the_results": {"warnings": ["HSE06 often shares a hole between two O in silica, as at five of our six sites of Al there, where spin resonance finds it on one."]}}